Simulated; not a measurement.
{"guest": "Nb", "face": "NiAl(110)", "about": "Nb in place of Ni, from the face inwards. That bears on whether it gathers at the face of a growing film of NiAl, or is buried in it. The face was cut from the crystal with a = 2.88 Å, with Al and Ni outermost.", "method": "Plane-wave PAW DFT in VASP 6.6.1, with its usual datasets at 450 eV. rev-vdW-DF2 made the structures, from the proposals of the learned potential PET-MAD. RPBE, BEEF-vdW and r²SCAN+rVV10 are single points on those, with all lengths scaled to each one's own lattice. The face is an ideal one, in a small cell with no other defect, and energies are electronic unless they say otherwise. The slab is Al36Ni36, 10.3 Å thick with its lowest 24 atoms held, in a cell of 0.70 nm² by 23.7 Å. Its k-mesh is 3×3 for structures and 4×4 shifted for energies, which are extrapolated from a Gaussian smearing of 0.2 eV, and have a dipole correction. The slab's runs have no spin, and each state was tested for a magnet from one start in rev-vdW-DF2. Against rev-vdW-DF2's, lengths are +1.3% in RPBE, +0.7% in BEEF-vdW, -0.7% in r²SCAN+rVV10. The guest is counted from solid Nb, and the atom that it replaces from ferromagnetic solid Ni, which needn't be in equilibrium with this compound.", "search": "One Ni atom was replaced in each of 3 of its planes. At each site, PET-MAD relaxed 32 starts up to 1.5 Å off the site, and DFT the lowest one or two that stayed within 2.4 Å of it and left the other atoms on theirs. Any structure in which whole planes of the film had slid was set aside, even if lower, since these values are for the unfaulted film. The guest may be lower between the atoms, on top of the face, or where a neighbour has filled the site, none of which is sought here, and nor is any barrier.", "known_errors": ["Our check against measurements, mostly quoted ones, had only lone atoms in pure metals, with no halogen and only two on a lattice site. It added the interstitials' zero-point energies. For the deepest H's energy against the enthalpy of solution in the bulk, in 14 cases (H), rev-vdW-DF2 was off by a mean 0.11 eV (24% of their mean size), and by 21% in the changes between them, which met our mark. The first figure is 42% in RPBE, 52% in BEEF-vdW and 23% in r²SCAN+rVV10. For the face's state against the deepest, beside the enthalpy of segregation, in 15 cases (C, S, Si and H), rev-vdW-DF2 was off by a mean 0.29 eV (23% of their mean size), and by 56% in the changes between them, which missed our mark. The first figure is 25% in RPBE, 25% in BEEF-vdW and 30% in r²SCAN+rVV10. Those on a lattice site were off by 0.70 eV (50%) and 0.75 eV (79%), against measurements that we had marked beforehand as weak.", "In random samples, the differences between a case's states and tops moved by a mean 0.01 eV (1% of their mean size) and at most 0.10 eV, in 174 cases, with two more k-points each way in rev-vdW-DF2. Lone atoms' formation energies then moved by a mean 0.01 eV (1% of their mean size) and at most 0.14 eV, in 171 cases. The Bader charges' grid wasn't tested.", "Our DFT code, a second code with its own datasets, differed on the energies between states and tops by a mean 0.02 eV (1% of their mean size) and at most 0.14 eV, in 122 cases, and in r²SCAN+rVV10 by a mean 0.02 eV (1% of their mean size) and at most 0.15 eV, in 122 cases. It didn't repeat the formation energies.", "On lattice sites, a larger slab moved those differences in rev-vdW-DF2 by a mean 0.11 eV (13% of their mean size) and at most 0.53 eV, in 18 cases, and the formation energies by a mean 0.09 eV (5% of their mean size) and at most 0.59 eV, in 20 cases.", "Between the atoms, a larger slab moved those differences in rev-vdW-DF2 by a mean 0.08 eV (4% of their mean size) and at most 0.37 eV, in 9 cases, and the formation energies by a mean 0.05 eV (4% of their mean size) and at most 0.20 eV, in 9 cases.", "With three times the starts, on the same potential, 1 of 119 states and 1 of 15 tops were new or over 0.05 eV lower."], "sites": [{"site_under_the_outermost_atoms_Å": 0.2, "the_guest_lies": "in the site", "formation_energy_eV": {"rev-vdW-DF2": 1.77, "RPBE": 1.62, "BEEF-vdW": 1.7, "r²SCAN+rVV10": 1.71, "range": "0.15 eV, 9% of their mean size", "signs": "agree"}, "energy_over_that_at_4.2_Å_eV": {"rev-vdW-DF2": -0.52, "RPBE": -0.51, "BEEF-vdW": -0.49, "r²SCAN+rVV10": -0.77, "range": "0.28 eV, 49% of their mean size", "signs": "agree"}, "in_rev-vdW-DF2": {"move_off_the_site_Å": 0.43, "height_over_the_clean_face's_outermost_atoms_Å": 0.23, "nearest_neighbours_Å": {"Al": [2.63, 2.63, 2.65, 2.65, 2.74, 2.74], "Ni": [2.9, 2.9, 3.07, 3.07]}, "bader_charge_e": -0.41, "largest_move_of_a_film_atom_Å": 0.16, "it_and_its_neighbours_Å": "Nb 0.00 0.00 0.23; Al 1.48 2.17 0.05; Al -1.48 -2.17 0.05; Al -2.55 0.73 0.04; Al 2.55 -0.73 0.04; Al 0.48 -1.36 -2.10; Al -0.48 1.36 -2.10; Ni 0.97 -2.71 -0.16; Ni -0.97 2.71 -0.16; Ni -1.90 -0.67 -2.09; Ni 1.90 0.67 -2.09"}}, {"site_under_the_outermost_atoms_Å": 2.1, "the_guest_lies": "in the site", "formation_energy_eV": {"rev-vdW-DF2": 2.22, "RPBE": 2.14, "BEEF-vdW": 2.19, "r²SCAN+rVV10": 2.4, "range": "0.26 eV, 12% of their mean size", "signs": "agree"}, "energy_over_that_at_4.2_Å_eV": {"rev-vdW-DF2": -0.06, "RPBE": 0.01, "BEEF-vdW": 0.0, "r²SCAN+rVV10": -0.08, "range": "0.09 eV, of values near zero", "signs": "too near zero to tell"}, "in_rev-vdW-DF2": {"move_off_the_site_Å": 0.33, "height_over_the_clean_face's_outermost_atoms_Å": -1.81, "nearest_neighbours_Å": {"Ni": [2.56, 2.6, 2.91, 2.92, 3.07, 3.07], "Al": [2.63, 2.64, 2.65, 2.66, 2.71, 2.71, 2.76, 2.76]}, "bader_charge_e": -0.25, "largest_move_of_a_film_atom_Å": 0.41, "it_and_its_neighbours_Å": "Nb 0.00 0.00 -1.81; Ni 1.85 0.67 -0.17; Ni -1.89 -0.69 -0.16; Al 1.47 2.15 -2.16; Al -1.49 -2.15 -2.15; Al 2.52 -0.74 -2.14; Al -2.54 0.72 -2.12; Al -0.59 1.50 0.37; Al 0.53 -1.53 0.37; Al -0.48 1.37 -4.15; Al 0.48 -1.38 -4.15; Ni -0.99 2.72 -2.11; Ni 0.96 -2.74 -2.10; Ni 1.91 0.66 -4.12; Ni -1.91 -0.67 -4.11"}}, {"site_under_the_outermost_atoms_Å": 4.2, "the_guest_lies": "in the site", "formation_energy_eV": {"rev-vdW-DF2": 2.29, "RPBE": 2.12, "BEEF-vdW": 2.19, "r²SCAN+rVV10": 2.48, "range": "0.36 eV, 16% of their mean size", "signs": "agree"}, "in_rev-vdW-DF2": {"move_off_the_site_Å": 0.1, "height_over_the_clean_face's_outermost_atoms_Å": -4.06, "nearest_neighbours_Å": {"Al": [2.6, 2.6, 2.61, 2.61, 2.62, 2.62, 2.64, 2.64], "Ni": [2.84, 2.84, 2.92, 2.92, 2.94, 2.94]}, "bader_charge_e": -0.96, "largest_move_of_a_film_atom_Å": 0.23, "it_and_its_neighbours_Å": "Nb 0.00 0.00 -4.06; Al 1.48 2.13 -4.13; Al -1.48 -2.13 -4.13; Al 2.51 -0.72 -4.14; Al -2.51 0.72 -4.14; Al 0.50 -1.42 -1.91; Al -0.50 1.42 -1.91; Al -0.50 1.41 -6.23; Al 0.50 -1.41 -6.23; Ni 1.91 0.67 -2.07; Ni -1.91 -0.67 -2.07; Ni -0.98 2.75 -4.08; Ni 0.98 -2.75 -4.08; Ni 1.91 0.68 -6.18; Ni -1.91 -0.68 -6.18"}}], "run_times": ["rev-vdW-DF2 single points on a crystal at several volumes in VASP, 3 runs (1 to 2 atoms): 356 to 382 s each on 16 vCPUs (AMD EPYC).", "RPBE single points on a crystal at several volumes in VASP, 3 runs (1 to 2 atoms): 25 to 41 s each on 16 vCPUs (AMD EPYC, Intel Xeon).", "BEEF-vdW single points on a crystal at several volumes in VASP, 3 runs (1 to 2 atoms): 380 to 385 s each on 16 vCPUs (AMD EPYC).", "r²SCAN+rVV10 single points on a crystal at several volumes in VASP, 3 runs (1 to 2 atoms): 86 to 106 s each on 16 vCPUs (AMD EPYC).", "a search with the learned potential PET-MAD, 4 runs (72 atoms): 53 to 66 s each on 16 vCPUs (AMD EPYC).", "rev-vdW-DF2 relaxation of a slab in VASP, with the learned potential PET-MAD choosing the steps, 5 runs (72 atoms): 704 to 938 s each on 16 vCPUs (AMD EPYC, Intel Xeon).", "rev-vdW-DF2 single point on a slab in VASP, with Bader's charges by critic2, 4 runs (72 atoms): 453 to 636 s each on 16 vCPUs (AMD EPYC, Intel Xeon).", "RPBE, BEEF-vdW and r²SCAN+rVV10 single points on a slab in VASP, 4 runs (72 atoms): 1,734 to 3,248 s each on 16 vCPUs (AMD EPYC, Intel Xeon).", "rev-vdW-DF2 test for spin in VASP, 4 runs (72 atoms): 1,270 to 3,278 s each on 16 vCPUs (AMD EPYC, Intel Xeon)."]}